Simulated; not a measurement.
{"fragment": "MoOF4", "formula": "MoOF4", "covered_by": "Si*, 12 in the cell, or 10.7 a nm²", "face": "Mo(110)", "about": "Part of a network of reactions for the thermal atomic layer deposition of Mo on itself. The slab was cut from the crystal at rev-vdW-DF2's lattice (a = 3.149 Å), and is 6.7 Å thick, with its lowest 50% of atoms held. In rev-vdW-DF2's tests of this slab with Cl, CO and an adatom, a finer k-mesh than the energies' moved an energy of adsorption by up to 0.03 eV (1.5%), a wider cell (where the site was the same) by 0.02 eV (0.8%), and more held layers by 0.02 eV (0.9%), where the percentages are of those energies' mean size. ", "method": "Plane-wave PAW DFT in our DFT code. rev-vdW-DF2 made the structures and vibrations, from starts that learned potentials proposed, and r²SCAN+rVV10, optB88-vdW and RPBE are single points on those structures. optB88-vdW is close kin to rev-vdW-DF2, so their agreement shows little. RPBE has no dispersion, so it binds large fragments too weakly, to the slab and to each other. A star marks what is adsorbed. Energies are electronic, with no zero-point energy unless they say so. PET-MAD ran with D3 dispersion. The slab is Mo64, with its lowest 32 atoms held, in a cell of 1.12 nm² by 27.5 Å, with a dipole correction. Its k-mesh is 2×2 shifted for structures and 3×3 for energies, which are extrapolated from a Gaussian smearing of 0.2 eV. Each energy had a search for lower electronic states. rev-vdW-DF2's also tested for a magnet, and the other methods have spin only where it found one. In a bond or a structure the slab's atoms are marked (s) and the layer's (l), and z is from the slab's highest atom under the layer alone. Atoms count as bonded within 1.22 times the sum of their covalent radii plus 0.1 Å, and hollows of different stacking aren't told apart. Wavenumbers are with the slab held still, so by the reduced mass the stretch of a bond to one of its atoms is too low, by up to about half where that atom is much the lighter. The layer is held still too, so the stretch of a heavy atom's bond to one of its light atoms can be several times too low. The layer serves as the surface. Its atoms stay near their places in the lowest arrangement found in which all touch the slab, and none of the slab's moves by over about 1.8 Å. Each energy is taken against that layer alone. Whatever the equation names is added to the whole layer. Whether such a layer would form, or last at a process's temperature, isn't tested here.", "the_layer_alone_in_rev-vdW-DF2": {"copies_by_their_bonds": {"Si to 4 Mo": 8, "Si to 3 Mo": 4}, "contacts_of_bonding_length_between_copies": {"Si–Si": 12}}, "known_errors": ["Against 9 binding energies of H, O and small molecules on Ru, Rh and Ir, derived from measurements, the mean absolute error was 0.33 eV (29% of the mean size) in rev-vdW-DF2, 0.49 (43%) in r²SCAN+rVV10, 0.33 (29%) in optB88-vdW and 0.29 (25%) in RPBE. In rev-vdW-DF2, all of them were too strong. RPBE's error is mostly that of NH₃ and two alkanes, which it binds too weakly or not at all. In rev-vdW-DF2, 7 differences between them of over 0.2 eV (0.61 on average) were 25% off, and 100% had the right sign. So rev-vdW-DF2 missed our pass mark (0.2 eV and 25%, with differences under 50% off and 85% right in sign). Trends between faces are barely tested. No measured case had a halogen, a precursor or a large ligand, or was on Mo or a compound.", "In all 26 whole reactions that were checked against tabulated enthalpies (of metal halides, carbonyls and RuO₄), all four methods put the way from the gaseous precursor to the film too far uphill, by a mean 1.6 to 1.9 eV a molecule (47% to 57% of the mean size). Their spread doesn't show this error, and how it's shared among the steps is unknown.", "That check is of clean faces. Among spectators only two values were checked, water's binding among O on Ru and CO's barrier to burning among O on Rh (with 0.44 of a layer, against the measured 0.5), and the mean absolute error was 0.18 eV (20% of the mean size) in rev-vdW-DF2, 0.33 (37%) in r²SCAN+rVV10, 0.18 (21%) in optB88-vdW and 0.27 (30%) in RPBE. These are too few for a pass.", "A lower arrangement may exist. A fragment that is no step's reactant has seldom had such a start.", "Of 161 random states and tops on covered faces, a search twice as long from another seed found one lower by over 0.1 eV for 29 (18%), by 1.12 eV at most, and only a higher one for 25. It found one for 1 of the 2 that had none.", "In 14 random cases with no spin in the narrower cells, VASP's r²SCAN+rVV10 gave the saddles' heights over their two ends within 0.008 eV of this program's on average (1.0% of their mean size), and 0.04 eV at worst."], "search": "The learned potential PET-MAD relaxed 112 starts, and then 96 changes to the lowest. The starts brought the free molecule down onto the layer, so a lower form may lie behind a barrier. Another learned potential relaxed the lowest again, with more starts. DFT relaxed 6 of the proposed structures. The given state is from one that was taken from the path of a step.", "reaction": "MoOF4(g) → MoOF4*", "its_energy_eV": {"covered": {"rev-vdW-DF2": -0.81, "r²SCAN+rVV10": -1.21, "optB88-vdW": -0.96, "RPBE": -0.23, "range": "0.98 eV, 122% of their mean size (0.40 eV without RPBE)", "signs": "agree"}, "clean": {"rev-vdW-DF2": -3.61, "r²SCAN+rVV10": -4.19, "optB88-vdW": -3.7, "RPBE": -2.01}}, "rise_from_the_clean_face_eV": {"rev-vdW-DF2": 2.79, "r²SCAN+rVV10": 2.98, "optB88-vdW": 2.74, "RPBE": 1.78, "range": "1.20 eV, 47% of their mean size (0.24 eV without RPBE)", "signs": "agree"}, "in_rev-vdW-DF2": {"bonded": "F to 1 Si", "bonded_on_the_clean_face": "Mo to 4 Mo; F to 1 Mo (×3); O to 3 Mo", "bonds_to_the_slab_Å": {"F4–Si(l)": [1.7]}, "own_bonds_Å": {"Mo1–F2": 1.86, "Mo1–F3": 1.89, "Mo1–F4": 2.23, "Mo1–F5": 1.88, "Mo1–O6": 1.67}, "bader_charge_e": -0.84, "bader_charges_e": {"Mo1": 2.56, "F2": -0.57, "F3": -0.65, "F4": -0.87, "F5": -0.61, "O6": -0.71}, "work_function_eV": {"the_layer_alone": 5.19, "with_it": 5.73}, "moment_of_the_cell_μB": 0.84, "structure_Å": "Mo1 0.00 0.00 5.14; F2 -1.36 0.60 6.26; F3 -1.25 -0.47 3.80; F4 1.41 -0.26 3.43; F5 0.94 1.62 5.29; O6 0.63 -1.29 5.98; Si(l) 1.42 -0.36 1.73"}, "notes": ["MoOF4* is bound differently on the clean face (Mo to 4 Mo; F to 1 Mo (×3); O to 3 Mo), so the two faces' values are of unlike states."], "doubts": ["Some of these results are doubtful; see the notes after them."], "notes_on_the_results": {"doubts": ["On PET-MAD 55 of 112 starts of MoOF4* on the clean face broke up, so it may split as it lands. Its state is only the lowest that stayed whole."]}, "run_times": ["a search for a fragment's layers with the learned potential PET-MAD (89 atoms): 1,412 s on 16 vCPUs (AMD EPYC).", "anneals by molecular dynamics, and relaxations with a learned potential, and not DFT (76 atoms): 113 s on one shared H100.", "relaxations with a learned potential, and not DFT, 2 runs (76 to 82 atoms): 1 to 15 s each on one shared H100.", "rev-vdW-DF2 relaxation of a slab in our DFT code, 11 runs (76 to 82 atoms): 47 to 940 s each on 16 vCPUs (AMD EPYC, Intel Xeon).", "rev-vdW-DF2 single point on a slab in our DFT code, with a search for lower electronic states, 4 runs (76 to 82 atoms): 39 to 644 s each on 16 vCPUs (AMD EPYC).", "a search for a fragment's poses with the learned potential PET-MAD (82 atoms): 642 s on 16 vCPUs (Intel Xeon).", "r²SCAN+rVV10 single point on a slab in our DFT code, with a search for lower electronic states, 2 runs (76 to 82 atoms): 149 to 660 s each on 16 vCPUs (AMD EPYC).", "optB88-vdW single point on a slab in our DFT code, with a search for lower electronic states, 2 runs (76 to 82 atoms): 47 to 837 s each on 16 vCPUs (AMD EPYC, Intel Xeon).", "RPBE single point on a slab in our DFT code, with a search for lower electronic states, 2 runs (76 to 82 atoms): 33 to 477 s each on 16 vCPUs (AMD EPYC).", "rev-vdW-DF2 force constants of an adsorbate by finite differences in our DFT code (82 atoms): 2,148 s on 16 vCPUs (Intel Xeon)."]}